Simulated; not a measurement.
{"formula": "Mg3PtAl3Ge2", "space_group": "P-62m", "property": "Bader charges", "method": {"name": "r²SCAN, with Bader's analysis of the density", "program": "our DFT code", "known_error": "In our tests on over 100 crystals, our DFT code's and VASP's mean charges of an element differed by 0.01 e in the median, and by about 0.3 e at most, in perchlorates, where our DFT code's match a calculation with all the electrons."}, "notes": ["A Bader charge is not an oxidation state: in a salt it's usually smaller, and in an alloy it also counts how the atoms share the space.", "Our own script averages the atoms' charges, and gives any maximum of the density on a bond between two like atoms of a non-metal or metalloid to those atoms.", "Electrons between the atoms, as in an electride, count as an atom's unless the density has a maximum there.", "The values leave out spin–orbit coupling."], "values": {"mean_charges_e": {"Mg": 1.62, "Pt": -4.37, "Al": 1.63, "Ge": -2.69}, "mean_basin_volumes_Å3": {"Mg": 6.2, "Pt": 39.8, "Al": 9.0, "Ge": 36.0}}, "structure": {"cell": {"a": 6.752, "c": 3.987}, "sites": [["Mg", "3f", 0.4018, 0, 0], ["Pt", "1a", 0, 0, 0], ["Al", "3g", 0.756, 0, 0.5], ["Ge", "2d", "1/3", "2/3", 0.5]], "relaxed_in": "r²SCAN", "starting_structure": "a calculated one from the Alexandria database"}, "ground_state": {"method": "r²SCAN", "program": "our DFT code", "energy_above_hull_meV_per_atom": 6, "magnetic_order": "none"}, "run_times": {"this_property": ["Our DFT code, r²SCAN single point with Bader charges (9 atoms, 768 k-points): 24 s on 4 vCPUs (AMD EPYC)."]}}